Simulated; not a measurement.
{"formula": "La3RhAuO", "space_group": "P2_1/m", "property": "Mössbauer parameters", "of": {"nucleus": "197Au"}, "method": {"name": "r²SCAN", "program": "dft", "known_error": "Those of linear gold(I) were 11 to 38% too small, and those of square-planar gold(III) up to 1.9 mm/s off, most of all where the measured one is near zero."}, "notes": ["Spin–orbit coupling is left out, which can move the gradients at and beside Au. In our tests it moved some heavy elements' by next to nothing, and Bi's in Bi₂Se₃ by over half.", "The line was fitted to shifts from −1.47 to +2.45 mm/s, so one outside that range may be further off."], "values": {"sites": {"Au": {"isomer_shift_mm_per_s": null, "quadrupole_splitting_mm_per_s": 1.35, "Vzz_1e21_V_per_m2": 12.5, "asymmetry": 0.36, "Vzz_axis": "at 45° to its shortest bond (to La)"}}}, "structure": {"cell": {"a": 8.66, "b": 4.16, "c": 9.182, "beta": 101.16}, "sites": [["La", "2e", 0.0691, 0.25, 0.3324], ["La", "2e", 0.3152, 0.25, 0.9758], ["La", "2e", 0.6217, 0.25, 0.3564], ["Rh", "2e", 0.1554, 0.25, 0.6474], ["Au", "2e", 0.6746, 0.25, 0.725], ["O", "2e", 0.5854, 0.25, 0.0918]], "relaxed_in": "r²SCAN", "starting_structure": "a calculated one from the Alexandria database"}, "ground_state": {"method": "r²SCAN", "program": "dft", "energy_above_hull_meV_per_atom": 48, "magnetic_order": "none"}, "notes_on_the_results": {"notes": ["The parameters are for atoms at rest. Velocities are for the γ ray of 77.3 keV. The splitting has the sign of eQVzz, for the ground level's tabulated quadrupole moment Q of +547 mb (Stone, IAEA, INDC(NDS)-0833, 2021).", "At Au the isomer shift comes out as +8.10 mm/s.", "By Löwdin's projections in the DFT code, Au's d orbitals hold 9.66 electrons, and dxy + dx²−y² − (dxz + dyz)/2 − dz² is 0.00, with z along the axis of Vzz. These counts move charge from anions to cations, so they compare only between sites with like neighbours, and to about 0.03 electron. A positive imbalance makes Vzz more positive, but uneven p orbitals, which aren't counted, often outweigh it.", "The isomer shift is against a source in Pt, from the density at the nucleus by a straight line that is fitted to the measured shifts of 12 sites. It misses those by nearly a fifth of their range, so the shift isn't given as a value."]}, "run_times": {"this_property": ["r²SCAN single point with electric field gradients (12 atoms, 616 k-points): 3.0 min on 4 vCPUs (Intel Xeon).", "r²SCAN single point with electric field gradients on a coarser k-mesh as a check (12 atoms, 300 k-points): 2.1 min on 4 vCPUs (Intel Xeon).", "r²SCAN single point (12 atoms, 300 k-points): 26 s on 16 vCPUs (AMD EPYC).", "Together these used 27 vCPU-minutes."]}}